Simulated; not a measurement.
{"formula": "Ba2TiS4", "space_group": "I4/mmm", "property": "effective masses", "method": {"name": "r²SCAN+rVV10 without spin–orbit coupling or phonons, as the bare bands' conductivity masses, averaged over each edge's carriers at 300 K", "program": "The DFT code and BoltzTraP2 26.3.1"}, "notes": ["A carrier's mass is the harmonic mean over directions.", "The distance to the next band is the least at one k-point, among the states within 0.1 eV of the edge.", "Values are capped at 50 mₑ. A heavier mass is only rough, and the interpolation's noise can make it far too light.", "Coordinates of k are in the reciprocal axes of the conventional cell."], "caution": "Some of these results are doubtful; see the notes after them.", "structure": {"cell": {"a": 4.749, "c": 15.67}, "sites": [["Ba", "4e", 0, 0, 0.3576], ["Ti", "2a", 0, 0, 0], ["S", "4c", 0, 0.5, 0], ["S", "4e", 0, 0, 0.1591]], "relaxed_in": "r²SCAN+rVV10", "starting_structure": "a calculated one from the Alexandria database"}, "values": {"electron_mass_mₑ": 0.24, "electron_masses_by_direction_mₑ": {"in the ab plane": 0.16, "along c": "over 50"}, "electron_density_of_states_mass_mₑ": 0.84, "effective_density_of_conduction_states_at_300_K_per_cm3": 1.9e+19, "conduction_bottom_at": "Γ", "distance_to_the_next_conduction_band_eV": 0.78, "hole_mass_mₑ": 0.7, "hole_masses_by_direction_mₑ": {"in the ab plane": 0.47, "along c": "over 50"}, "hole_density_of_states_mass_mₑ": 1.9, "effective_density_of_valence_states_at_300_K_per_cm3": 6.3e+19, "valence_top_at": "zone-boundary point k = (0.5, 0.5, 0.5)", "distance_to_the_next_valence_band_eV": 0.12}, "ground_state": {"method": "r²SCAN+rVV10", "program": "dft", "energy_above_hull_meV_per_atom": 18, "magnetic_order": "none"}, "notes_on_the_results": {"notes": ["Electrons, whose edge lies at Γ: 0.16 mₑ in the ab plane and 1400 along c, with a harmonic mean of 0.24. Their density-of-states mass, with all bands and valleys, is 0.84 mₑ. At the edge's own wavevector, the next band lies 0.88 eV higher. Among the states within 0.1 eV of the edge, that vertical distance falls to about 0.78 eV.", "Holes, whose edge lies at the zone-boundary point k = (0.5, 0.5, 0.5): 0.47 mₑ in the ab plane and over 120 along c, with a harmonic mean of 0.70. Their density-of-states mass, with all bands and valleys, is 1.85 mₑ. At the edge's own wavevector, the next band lies 0.49 eV lower. Among the states within 0.1 eV of the edge, that vertical distance falls to about 0.12 eV.", "The gap of these bands, 0.15 eV, is well under HSE06's with spin–orbit coupling, 0.63, so a light band's mass is probably too light.", "The remaining notes are on the crystal's structure and ground state.", "The crystal lies 18 meV per atom above another structure of this formula, a measured one (COD 1530516) in space group Pnma.", "In r²SCAN+rVV10, a gap as narrow as this crystal's is often half the real one, or less."], "on_the_method": {"known_error": "These bands' gap is far from HSE06's, which our tests don't cover, and a light band's mass can then be off by a factor of two or more."}}, "run_times": {"this_property": ["r²SCAN+rVV10 single point with band energies, 2 runs (7 atoms, 147 k-points): 5 s (bands at 1 k-point) and 10 s (bands at 38 k-points) on 4 vCPUs (Intel Xeon).", "r²SCAN+rVV10 single point with band energies, 5 runs (7 atoms, 147 k-points): from 6 s (bands at 148 k-points) to 8 s (bands at 242 k-points) on 16 vCPUs, summing to 36 s.", "BoltzTraP2, band interpolation and Boltzmann transport (7 atoms, 4 bands, 636 irreducible k-points): 27 s on 4 vCPUs (AMD EPYC).", "Together these used 12 vCPU-minutes."]}}